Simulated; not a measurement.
{"formula": "PSe", "space_group": "P2_1/c", "property": "surface energy and band edges", "of": {"face": "(0 0 1)", "termination": "P, with Se at 0.19 Å beneath it as cut"}, "method": {"name": "r²SCAN+rVV10 on a slab, with HSE06 for the band edges that are marked so", "program": "dft", "known_error": "In our tests on ten faces, ionisation energies were on average 0.4 eV off in HSE06 and 0.8 in r²SCAN, and up to 1.1 and 1.7 too low (MgO), and seven faces' affinities 0.3 and 0.4 eV off on average, and up to 0.9 and 1.2; the surface energy is untested."}, "notes": ["Layers, chains or molecules can stay where the learned potential left them, with forces under the limit, so the outer atoms' moves are unsure.", "The cut breaks no bond between nearest neighbours.", "The slab is bare and stoichiometric. A learned potential (PET-OMat) chose its cut and starting positions, from which r²SCAN+rVV10 relaxed it, with its middle held. A reconstruction may have been missed.", "The remaining notes are on the crystal's structure and ground state.", "The gap in r²SCAN+rVV10 is typically 20 to 30% too narrow, by our tests."], "caution": "The crystal's structure or ground state is in some doubt; see the notes after the results.", "structure": {"cell": {"a": 11.145, "b": 7.328, "c": 11.443, "beta": 115.52}, "sites": [["P", "4e", 0.17, 0.1941, 0.2413], ["P", "4e", 0.1747, 0.6295, 0.3061], ["P", "4e", 0.2648, 0.0062, 0.1565], ["P", "4e", 0.3271, 0.6922, 0.9467], ["Se", "4e", 0.1059, 0.7141, 0.6149], ["Se", "4e", 0.1945, 0.0521, 0.428], ["Se", "4e", 0.3274, 0.0801, 0.8069], ["Se", "4e", 0.4393, 0.6078, 0.8308]], "relaxed_in": "r²SCAN+rVV10", "starting_structure": "a calculated one from the Materials Project", "slab": {"atoms": 64, "thickness_A": 20.7, "surface_cell": {"a": 7.33, "b": 11.14, "gamma": 90.0}}}, "values": {"surface_energy_J_per_m2": 0.14, "ionisation_energy_eV": 5.79, "electron_affinity_eV": 3.5, "ionisation_energy_hse06_eV": 6.1, "electron_affinity_hse06_eV": 3.19, "gap_at_face_eV": 2.3, "tensile_surface_stress_averaged_over_directions_N_per_m": 0.0, "outer_atoms_move_out_from_slab_middle_A": {"P": 0.06}}, "ground_state": {"method": "r²SCAN+rVV10", "program": "dft", "energy_above_hull_meV_per_atom": 0, "magnetic_order": "none"}, "notes_on_the_results": {"notes": ["The remaining notes are on the crystal's structure and ground state.", "Learned potentials relaxed some other structures of this formula and put them higher, and DFT didn't calculate them, so one may still be lower."]}, "run_times": {"this_property": ["The learned potential PET-OMat, first guess at the structure, which DFT may not use (32 atoms): 10 s on 4 vCPUs (AMD EPYC).", "The learned potential PET-OMat, screening and relaxations of candidate slabs, 4 runs: from 84 s (at most 128 atoms, 1 face) to 7.8 min (at most 128 atoms, 13 faces) on 16 vCPUs (Intel Xeon), summing to 16 min.", "r²SCAN+rVV10 relaxation in a fixed cell, 8 runs (6 k-points, cell with vacuum): from 27 s (32 atoms, 7 steps) to 2.6 min (64 atoms, 7 steps) on 16 vCPUs, summing to 10 min.", "r²SCAN+rVV10 single point, 15 runs: from 8 s (32 atoms, 18 k-points) to 44 s (96 atoms, 6 k-points, cell with vacuum) on 16 vCPUs, summing to 5.4 min.", "r²SCAN+rVV10 single point with band energies, 6 runs: from 10 s (32 atoms, 12 k-points, bands at 1 k-point) to 2.6 min (96 atoms, 6 k-points, bands at 14 k-points, cell with vacuum) on 16 vCPUs, summing to 7.2 min.", "HSE06 single point with band energies (32 atoms, 12 k-points, bands at 3 k-points): 45 s on 32 vCPUs (AMD EPYC).", "HSE06 single point, 4 runs (cell with vacuum): from 32 s (32 atoms, 4 k-points) to 2.1 min (64 atoms, 4 k-points) on 16 vCPUs (AMD EPYC), summing to 5.9 min.", "Together these used 12 vCPU-hours.", "These runs were for 4 cuts of its faces together."]}}